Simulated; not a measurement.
{"material": "amorphous Al₅₄B₄₆ oxide", "nominal_atomic_percent": {"Al": 21.6, "B": 18.4, "O": 60.0}, "how_its_cells_were_made": "The learned potential PET-MAD-S 1.6 cooled 6 melts of about 100 atoms (starting temperature 3200 to 3500 K) at 89 to 97 K/ps, with its pressure corrected to DFT's, to 45% of their starting temperature, and then to 300 K in a few ps. VASP, in r²SCAN+rVV10 without spin, then relaxed each glass's atoms and volume at 0 K. Springs kept the hot anions from pairing. So fast a quench leaves more disorder than a real glass has, and the composition may really crystallise or unmix.", "cell": "Number 6 of 6. One cell's values scatter about the glass's.", "atoms_in_the_cell": {"Al": 22, "B": 18, "O": 60}, "structure": {"method": "A learned potential's quench, last relaxed in r²SCAN+rVV10 by our DFT code.", "cubic_cell_side_angstrom": 10.225, "positions_angstrom": {"Al": [[1.44, 2.4, 4.21], [8.09, 4.97, 7.61], [2.44, 8.55, 1.35], [5.47, 8.51, 3.61], [5.81, 7.28, 8.97], [6.54, 2.74, 5.53], [5.37, 5.34, 3.76], [0.19, 6.48, 2.09], [2.85, 7.49, 3.84], [8.36, 1.11, 0.7], [6.28, 2.53, 2.46], [8.27, 8.46, 3.89], [2.95, 4.8, 5.92], [6.96, 8.9, 0.75], [4.66, 4.42, 0.46], [0.72, 9.81, 4.49], [9.98, 2.51, 9.02], [8.47, 6.17, 10.05], [0.97, 5.35, 8.8], [3.21, 1.89, 9.37], [3.7, 0.56, 3.28], [7.13, 6.98, 6.01]], "B": [[1.66, 8.76, 7.6], [4.15, 8.83, 7.39], [5.04, 0.27, 5.77], [5.53, 4.86, 6.52], [7.32, 3.58, 10.1], [9.34, 2.47, 2.78], [1.73, 3.18, 7.14], [3.38, 6.72, 9.86], [9.83, 8.76, 0.7], [9.42, 6.57, 5.66], [0.46, 3.97, 1.09], [5.61, 0.24, 9.75], [1.51, 7.17, 5.77], [1.05, 0.48, 0.32], [8.78, 2.16, 6.95], [3.44, 3.98, 3.13], [0.07, 0.22, 7.26], [8.0, 5.99, 2.47]], "O": [[4.67, 9.89, 4.55], [4.68, 6.08, 9.94], [4.71, 1.02, 9.2], [0.96, 4.99, 1.76], [2.04, 3.03, 5.79], [6.81, 8.85, 2.5], [9.37, 1.15, 7.8], [9.5, 5.85, 8.62], [6.65, 0.6, 0.45], [5.28, 1.58, 5.79], [1.7, 8.4, 4.9], [2.31, 0.84, 0.24], [2.42, 3.15, 2.97], [8.92, 6.88, 3.1], [6.71, 8.21, 4.82], [2.0, 0.75, 3.88], [2.71, 6.46, 5.37], [5.8, 5.8, 5.51], [10.02, 2.93, 1.68], [0.5, 3.91, 9.91], [2.87, 9.37, 7.5], [6.76, 5.87, 2.85], [9.93, 2.46, 3.97], [3.32, 8.01, 0.03], [9.16, 3.37, 7.55], [8.87, 7.83, 5.65], [8.09, 1.88, 2.37], [6.97, 6.62, 7.73], [7.16, 7.28, 0.04], [3.5, 9.17, 2.58], [6.35, 3.51, 3.94], [9.87, 7.41, 0.61], [5.74, 9.07, 9.64], [1.7, 7.36, 2.46], [8.47, 5.61, 5.95], [1.37, 7.5, 7.17], [4.52, 7.03, 3.51], [8.0, 1.9, 5.94], [9.57, 9.52, 3.49], [0.85, 9.41, 0.88], [10.16, 1.17, 10.22], [4.47, 7.61, 7.84], [6.6, 4.01, 6.84], [4.33, 4.54, 2.21], [6.3, 3.5, 0.82], [3.83, 4.44, 4.37], [0.38, 0.38, 5.98], [8.23, 2.57, 9.89], [8.7, 9.5, 0.64], [4.86, 1.57, 2.54], [5.1, 9.66, 6.84], [3.57, 3.45, 9.88], [1.65, 2.25, 8.13], [0.46, 6.27, 5.35], [1.65, 4.54, 7.36], [7.41, 4.71, 9.35], [8.64, 5.36, 1.41], [0.61, 9.54, 8.12], [4.31, 4.59, 6.98], [2.27, 6.05, 9.6]]}}, "density": {"method": "The volume that VASP's r²SCAN+rVV10 gave after the learned potential's quench.", "known_error": "It was 4% from the measured density (root mean square) in 45 oxide glasses and dense films.", "g_per_cm3": 2.72}, "thermal_conductivity": {"method": "Calculated by the harmonic theory of Allen and Feldman, in r²SCAN+rVV10 without spin, by our plane-wave PAW DFT code. That relaxed the cell's atoms again at its volume, to 0.003 eV/Å, and found its force constants by perturbation theory, at 500 eV and Γ. They were interpolated to 4×4×4 wavevectors, with the long-ranged forces of the Born charges. A mode's diffusivity sums its couplings to the others by the heat flux, and we gave that sum's delta function a Gaussian's standard deviation of 1.7 meV, which is four spacings of the lower half of the modes. The modes have Bose–Einstein statistics, and the structure is frozen at every temperature. Anharmonicity, the long free paths of sound waves, any electrons' heat and a film's interfaces are left out.", "known_error": "It usually reads low, and it failed its check on films. For about 55 bulk oxide glasses at room temperature, it gave a median 0.8 of the measured value, and 0.65 to 1.1 for eight in ten. About a quarter of those were measured as diffusivities, which we multiplied by our own heat capacities. For 19 oxide and nitride films the median was 0.8 too, but that range was 0.5 to 1.6, and it predicted the changes between one laboratory's films no better than assuming none. In–Zn and In–Ga–Zn oxides read 0.45 to 0.75, and no oxide of Hf or Zr could be checked. Other temperatures are nearly unchecked, and the cold values can be much lower still, as Si₃N₄'s was at 100 K.", "at_300_k_w_per_m_k": 1.03, "along_x_y_and_z_at_300_k_w_per_m_k": [1.18, 1.01, 0.912], "by_temperature_w_per_m_k": {"100 K": 0.454, "150 K": 0.673, "200 K": 0.833, "250 K": 0.948, "300 K": 1.03, "400 K": 1.15, "500 K": 1.21, "600 K": 1.26}}, "dielectric_response": {"method": "Perturbation theory in r²SCAN+rVV10 by our DFT code, on a shifted 2×2×2 mesh, with the ions' part from the harmonic modes at Γ. One soft mode can dominate that part in a cell.", "known_error": "These weren't themselves checked against measurements. In 356 oxide cells both constants were a median 2% above those of a method in VASP, whose static constant erred by about 25% against measured oxides. That one was 1.6 to 1.8 times too high for five of nine films with much La or Zr, and only 0.4 to 0.6 of the four highest measured constants, those of Nb₂O₅, SrTa₂O₆, LaLuO₃ and a bismuth borate.", "electronic_dielectric_constant": 2.6, "static_dielectric_constant": 7.06, "mean_born_charges_e": {"Al": 2.82, "B": 2.2, "O": -1.7}}, "run_times": ["r²SCAN+rVV10 relaxation, perturbation theory with a field and Allen–Feldman sums in our DFT code (100 atoms): 313 s on 16 vCPUs (AMD EPYC)."]}